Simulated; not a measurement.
{"formula": "SrIn2Ge2", "space_group": "P-3m1", "property": "orbital make-up of the electronic states", "method": {"name": "r²SCAN, with Löwdin's projections of the states", "program": "our DFT code", "known_error": "In our tests on 61 crystals, our DFT code and VASP agreed within 0.05 eV on a centre and 1 point on a share nine times in ten, but another choice of orbitals often changes a share by 10 to 60% of itself, and typically moves a centre by 0.1 eV, or by 0.3 for an early metal's d and 0.7 for a metal's p."}, "notes": ["Our DFT code projects the states on free atoms' orbitals, made orthogonal by Löwdin's method, and our own script averages over energy, so counts and shares are approximate.", "A shell's centre is the mean energy of the middle 80% of its filled states, over all its element's atoms, and its marks are the means around their 10% and 90% points. Its count includes its share of the bonds, so a formally empty shell has one too.", "Energies are from the Fermi level, and states are counted down to −17 eV. A shell may have gaps between its marks, so its centre is a mean and needn't be a level. Weight in a distant band can pull a mark far out, and the centre too.", "Densities of states are of both spins, and are converged to about 5%, except beside narrow peaks and in dips. Those at the Fermi level are averaged over about 0.1 eV, so beside a steep edge they take in its tail.", "The rest of the states lies in shells that aren't named, such as most elements' outer s, or in no orbital, as between the atoms. Most metals' empty p shells aren't projected on, so their neighbours' counts and shares take in part of that weight.", "The empty d shell of Sr is projected on for the shares, and not for the counts.", "The d shell of Sr is wide enough to take in part of the neighbours' states, so its weight at the Fermi level can be too high.", "These states are calculated without spin–orbit coupling, which would split In 5p."], "values": {"filled_shells": {"In 5s": {"electrons_per_atom": 1.0, "centre_eV": -6.23, "lower_mark_eV": -10.2, "upper_mark_eV": -3.4}, "In 5p": {"electrons_per_atom": 1.8, "centre_eV": -4.22, "lower_mark_eV": -9.4, "upper_mark_eV": -1.4}, "Ge 4s": {"electrons_per_atom": 1.4, "centre_eV": -8.41, "lower_mark_eV": -10.3, "upper_mark_eV": -4.1}, "Ge 4p": {"electrons_per_atom": 3.3, "centre_eV": -2.58, "lower_mark_eV": -5.7, "upper_mark_eV": -0.9}}, "states_at_the_fermi_level_per_eV_per_atom": 0.072, "mean_states_per_eV_per_atom_in_ranges_from_the_fermi_level": {"−1.5 to 0 eV": 0.37, "−0.3 to 0 eV": 0.078, "0 to 0.3 eV": 0.083, "0 to 1.5 eV": 0.32}, "shares_at_the_fermi_level_percent": {"Ge 4p": 61, "In 5p": 13, "In 5s": 12, "Sr 4d": 7, "Ge 4s": 5, "the rest": 3}, "states_at_the_fermi_level_per_eV_per_atom_of_its_element": {"Sr 4d": 0.024, "In 5s": 0.021, "In 5p": 0.024, "Ge 4s": 0.008, "Ge 4p": 0.11}}, "structure": {"cell": {"a": 4.497, "c": 7.634}, "sites": [["Sr", "1a", 0, 0, 0], ["In", "2d", "1/3", "2/3", 0.3637], ["Ge", "2d", "1/3", "2/3", 0.7466]], "relaxed_in": "r²SCAN", "starting_structure": "a calculated one from the Alexandria database"}, "ground_state": {"method": "r²SCAN", "program": "our DFT code", "energy_above_hull_meV_per_atom": 0, "magnetic_order": "none"}, "notes_on_the_results": {"notes": ["Within 1.5 eV of the Fermi level the density of states, per eV and atom and averaged over about 0.1 eV, is highest (0.76) at −1.35 eV. It stays above half of that from −2.33 to −0.88 eV, which reaches beyond those 1.5 eV. Within 1.5 eV of the Fermi level it is lowest (0.063) at −0.05 eV."]}, "run_times": {"this_property": ["Our DFT code, r²SCAN single point with density of states, 2 runs (5 atoms, 405 k-points, 2,601-point k-mesh for the density of states): 27 to 29 s each on 4 vCPUs (AMD EPYC).", "Of these, the runs added for the analysis of the shells (methods run: r²SCAN) used 1.8 vCPU-minutes.", "Of these, the runs added for the analysis of the Fermi level (methods run: r²SCAN) used 1.9 vCPU-minutes.", "A calculation may also rest on runs that weren't added for it."]}}